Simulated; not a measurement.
{"formula": "CeRhGa", "space_group": "Pnma", "property": "a calculation that gave no result", "of": {"calculation": "magnetocrystalline anisotropy", "settings": {"functional": "r2SCAN", "self-consistent": false}}, "method": {"name": "magnetocrystalline anisotropy, for the crystal as relaxed in r²SCAN", "program": "dft"}, "notes": ["The remaining notes are on the crystal's structure and ground state.", "r²SCAN leaves the 4f electron of trivalent Ce at the Fermi level, which can make an insulator a metal. A partly filled 4f shell has several states in r²SCAN, and a calculation can end in one that is up to 0.1 eV per atom above the lowest.", "r²SCAN can give a metal moments that are too large, or that the real one lacks, and can choose the wrong order."], "caution": "The crystal's structure or ground state is in some doubt; see the notes after the results.", "structure": {"cell": {"a": 7.395, "b": 4.652, "c": 6.929}, "sites": [["Ce", "4c", 0.03, 0.25, 0.181], ["Rh", "4c", 0.3506, 0.25, 0.9377], ["Ga", "4c", 0.1904, 0.25, 0.6116]], "relaxed_in": "r²SCAN", "starting_structure": "a calculated one from the Materials Project"}, "ground_state": {"method": "r²SCAN", "program": "dft", "energy_above_hull_meV_per_atom": 25, "magnetic_order": "ferromagnetic", "kind_of_order_is_decided_in_this_method": false}, "notes_on_the_results": {"notes": ["The anisotropy is not settled, since the spins' response to spin–orbit coupling could not be solved.", "The remaining notes are on the crystal's structure and ground state.", "The crystal lies 25 meV per atom above another structure of this formula, one from our own calculations in space group Pnma too but with its atoms arranged differently.", "The magnetic order is undecided, since the lowest states are too close to rank with confidence."]}, "run_times": {"this_calculation": ["r²SCAN single point with force-theorem magnetic anisotropy, stopped by an error (12 atoms, 250 k-points, spin-polarised): 2.6 min on 16 vCPUs (AMD EPYC)."]}}